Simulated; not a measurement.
{"formula": "Ti6O", "space_group": "P-31c", "property": "vacancy", "of": {"defect": "O vacancy", "charge": 0}, "method": {"name": "r²SCAN supercell, relaxed in a fixed cell", "program": "dft", "known_error": "In 25 pure metals the vacancy's energy was 0.3 eV from the measured one on average and up to 1.1 eV off, and O's in twelve oxides 0.8 eV and up to 1.9; no alloy or metallic compound was checked, and of magnetic compounds only two oxides, whose O vacancies were 0.3 and 0.9 eV too high."}, "notes": ["It is in a supercell of 56 atoms that repeats every 9.4 Å.", "In the compound the chemical potential of O is at most its element's, and wherever it is lower, the vacancy costs less by as much."], "structure": {"cell": {"a": 5.103, "c": 9.444}, "sites": [["Ti", "12i", -0.005, 0.3317, 0.619], ["O", "2c", "1/3", "2/3", 0.25]], "relaxed_in": "r²SCAN", "starting_structure": "a measured one from the Crystallography Open Database"}, "values": {"formation_energy_with_its_atom_put_in_its_element_eV": 6.47, "the_same_with_no_atom_moved_eV": 6.49, "element_as": "O₂ molecules", "change_of_net_moment_muB": 0.0}, "ground_state": {"method": "r²SCAN", "program": "dft", "energy_above_hull_meV_per_atom": 0, "magnetic_order": "none"}, "notes_on_the_results": {"notes": ["Relaxing moves the nearest atoms: 6 Ti by 0.01 Å inwards on average.", "A learned potential (PET-OMat) gave DFT its first guess, and found no other low minimum by pushing the atoms around this vacancy."]}, "run_times": {"this_property": ["The learned potential PET-OMat, relaxations of a supercell with a vacancy (55 atoms, 1 defect position): 24 s on 16 vCPUs (AMD EPYC).", "r²SCAN relaxation in a fixed cell, 2 runs (3×3×3 k-mesh): 2.1 min (56 atoms, 5 steps) and 3.4 min (55 atoms, 4 steps) on 16 vCPUs.", "r²SCAN single point, 5 runs: from 7 s (14 atoms, 864 k-points) to 4.6 min (55 atoms, 3×3×3 k-mesh, spin-polarised) on 16 vCPUs, summing to 13 min.", "r²SCAN single point (14 atoms, 108 k-points): 4 s on 4 vCPUs (AMD EPYC).", "Together these used 5.0 vCPU-hours.", "Its runs, timed or not, include those on the perfect crystal, but not any shared ones behind its element's energy."]}}